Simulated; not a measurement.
{"material": "amorphous Si₀.₉Ti₀.₁O₁.₇₁N₀.₁₉ on Si₃Ge", "family": "amorphous insulators on silicon, germanium and other cubic channels", "design": {"channel": "Si3Ge", "host": "Si", "guest": "Ti", "share": 0.1, "nitrogen": 0.1}, "what": "one periodic stack of amorphous Si₀.₉Ti₀.₁O₁.₇₁N₀.₁₉ and Si₃Ge(001), with two interfaces", "formula": "Ti5Ge24N10O93Si105", "method": "A stack is periodic, with two abrupt interfaces on Si₃Ge(001), and has no native oxide, interlayer, hydrogen or fixed charge. The insulator has just enough extra anions to take the electrons of the faces' cut bonds. The channel is an unstrained, ordered cell of eight atoms, and not a random alloy. The insulator was melted and quenched between the faces by the learned potential PET-MAD, with every mass set to 25 u, under restraints that keep the channel whole, its back bonds free of anions, the anions apart and the film unpolarised. Then r²SCAN relaxed it for up to about eight steps at one k-point, with the channel's inner planes held, and lined up the two sides by the potentials at their atoms. The insulator's edges are medians over 6 cells of the glass alone, which PET-MAD quenched and r²SCAN relaxed. They are from PBE0 with 1/ε∞ of exact exchange, in one snapshot of PET-MAD's zero-point and 300 K vibrations. The channel's edges are HSE06's at r²SCAN's lattice, with the valence edge raised as spin–orbit coupling raises r²SCAN's. The code is our DFT code, but for the channel's lattice and spin–orbit shift and the glass's ε∞, which are VASP's.", "check_against_measurements": {"summary": "This method failed its check, against internal photoemission from one group on 12 channels and photoemission from seven groups on silicon. Between channels, a change in the insulator's conduction edge over the channel's valence edge was 0.68 eV off (root mean square), where 0.5 was allowed and predicting no change gives 0.70. A change of insulator was 0.69 eV off for electrons, against 0.64, and 0.87 for holes, against 0.92. Without silica, both were about twice as far off as predicting no change. Against internal photoemission, the conduction edges of insulators other than silica lay 0.5 eV too low on silicon, on average, and 0.5 eV too high on germanium. Barriers for holes were 0.7 eV too high on average, and Al₂O₃'s and HfO₂'s on silicon 0.9 to 2.3 eV too high. Nine of the alloy channels weren't compared, SiGe among them. The channel's gap, which the barrier for electrons subtracts, is unchecked, as are the density, the permittivity and the bonds.", "properties": {}}, "caveats": ["The potential feels no long-range field, and it sets where the ions near the interface end up, and so the interface's dipole. Melting eight pairs again in r²SCAN moved their mean barriers by up to 0.7 eV, and the standard errors leave that out.", "A stack has a gap if r²SCAN gives it over 0.3 eV at its one k-point. The others are averaged in, and the mean is unsound if they are the majority.", "By our own rule, a cell is partly crystallised if its cations' strongest Bragg peak is over half a perfect crystal's. Glassy ones have 0.15 to 0.4 of it, and some lie between.", "The hybrid's gaps of these glasses can miss those of real films by about 2 eV either way. Silica's is 9.9 eV against a measured 8.9 (Afanas'ev and Stesmans, 2000)."], "against_photoemission": "This very pair wasn't compared. In the check's SiO₂ on Si, the insulator's conduction edge over the channel's valence edge is 0.11 eV below the median of 3 series of measurements (whose values span 0.2 eV), and the barrier for holes is 1.13 eV above the median of 5 series of measurements (whose values span 0.5 eV). Nitrogen moves the valence edge, and this design may miss by another amount.", "this_stack": {"electron_barrier_ev": null, "hole_barrier_ev": null, "r2scan_gap_at_one_k_point_ev": 0.061}, "mean_of_all_stacks": {"electron_barrier_ev": null, "hole_barrier_ev": null, "percent_with_a_gap": 40.0}, "partly_crystallised": false, "strongest_bragg_peak_of_the_cations": 0.163, "mean_atom_of_the_channel_faces": {"bonds_to_insulator_anions": 2.062, "bonds_to_insulator_cations": 0.0, "bonds_along_the_face": 0.0, "share_with_under_four_bonds": 0.0}, "largest_force_left_ev_angstrom": 0.112, "quench_ps": 13.8, "structure_from_learned_potential": {"lattice_angstrom": [[10.99, 0.0, 0.0], [0.0, 10.99, 0.0], [0.0, 0.0, 32.449]], "sites_fractional": [["Si", 0.9701, 0.9856, 0.4258], ["Si", 0.2438, 0.2281, 0.418], ["Si", 0.0246, 0.5297, 0.4305], ["Si", 0.2344, 0.7327, 0.4313], ["Si", 0.536, 0.0251, 0.4201], ["Si", 0.7425, 0.2115, 0.4281], ["Si", 0.509, 0.4832, 0.4246], ["Si", 0.7611, 0.7817, 0.4199], ["Ge", 0.122, 0.3799, 0.385], ["Si", 0.389, 0.1264, 0.3794], ["Ge", 0.1253, 0.8748, 0.3875], ["Si", 0.3754, 0.6195, 0.3866], ["Ge", 0.6406, 0.364, 0.3843], ["Si", 0.8794, 0.1255, 0.38], ["Ge", 0.6224, 0.8779, 0.3755], ["Si", 0.8777, 0.627, 0.386], ["Si", 0.0011, 0.2532, 0.3397], ["Ge", 0.2514, 0.9985, 0.3407], ["Si", 0.0014, 0.7507, 0.3413], ["Ge", 0.2507, 0.5024, 0.3402], ["Si", 0.5076, 0.254, 0.3386], ["Ge", 0.7553, 0.0046, 0.3362], ["Si", 0.4937, 0.7433, 0.3398], ["Ge", 0.755, 0.5018, 0.3409], ["Si", 0.1236, 0.1264, 0.2964], ["Si", 0.3764, 0.3736, 0.2964], ["Si", 0.1236, 0.6264, 0.2964], ["Si", 0.3764, 0.8736, 0.2964], ["Si", 0.6236, 0.1264, 0.2964], ["Si", 0.8764, 0.3736, 0.2964], ["Si", 0.6236, 0.6264, 0.2964], ["Si", 0.8764, 0.8736, 0.2964], ["Si", 0.9986, 0.0014, 0.2549], ["Si", 0.2514, 0.2486, 0.2549], ["Si", 0.9986, 0.5014, 0.2549], ["Si", 0.2514, 0.7486, 0.2549], ["Si", 0.4986, 0.0014, 0.2549], ["Si", 0.7514, 0.2486, 0.2549], ["Si", 0.4986, 0.5014, 0.2549], ["Si", 0.7514, 0.7486, 0.2549], ["Ge", 0.1236, 0.3736, 0.2126], ["Si", 0.3764, 0.1264, 0.2126], ["Ge", 0.1236, 0.8736, 0.2126], ["Si", 0.3764, 0.6264, 0.2126], ["Ge", 0.6236, 0.3736, 0.2126], ["Si", 0.8764, 0.1264, 0.2126], ["Ge", 0.6236, 0.8736, 0.2126], ["Si", 0.8764, 0.6264, 0.2126], ["Si", 0.9986, 0.2486, 0.1693], ["Ge", 0.2514, 0.0014, 0.1693], ["Si", 0.9986, 0.7486, 0.1693], ["Ge", 0.2514, 0.5014, 0.1693], ["Si", 0.4986, 0.2486, 0.1693], ["Ge", 0.7514, 0.0014, 0.1693], ["Si", 0.4986, 0.7486, 0.1693], ["Ge", 0.7514, 0.5014, 0.1693], ["Si", 0.1236, 0.1264, 0.127], ["Si", 0.3764, 0.3736, 0.127], ["Si", 0.1236, 0.6264, 0.127], ["Si", 0.3764, 0.8736, 0.127], ["Si", 0.6236, 0.1264, 0.127], ["Si", 0.8764, 0.3736, 0.127], ["Si", 0.6236, 0.6264, 0.127], ["Si", 0.8764, 0.8736, 0.127], ["Si", 0.994, 0.0084, 0.0864], ["Si", 0.2486, 0.2555, 0.0837], ["Si", 0.9971, 0.5055, 0.085], ["Si", 0.2522, 0.7446, 0.0867], ["Si", 0.4903, 0.0108, 0.0881], ["Si", 0.758, 0.2493, 0.0812], ["Si", 0.5023, 0.5014, 0.083], ["Si", 0.7401, 0.7568, 0.0866], ["Ge", 0.0922, 0.3544, 0.0417], ["Si", 0.3929, 0.1432, 0.0419], ["Ge", 0.1253, 0.8811, 0.0505], ["Si", 0.3687, 0.622, 0.0414], ["Ge", 0.6337, 0.3807, 0.0374], ["Si", 0.8892, 0.125, 0.0358], ["Ge", 0.5901, 0.8697, 0.0473], ["Si", 0.88, 0.6508, 0.0465], ["Si", 0.0161, 0.1736, 0.9738], ["Ge", 0.2503, 0.0107, 0.0097], ["Si", 0.0131, 0.766, 0.0031], ["Ge", 0.2532, 0.4617, 0.004], ["Si", 0.5556, 0.2178, 0.9946], ["Ge", 0.7322, 0.9795, 0.0055], ["Si", 0.4314, 0.7898, 0.9989], ["Ge", 0.7649, 0.5344, 0.9997], ["Si", 0.898, 0.4097, 0.7793], ["Si", 0.629, 0.0654, 0.8103], ["O", 0.6634, 0.5741, 0.7006], ["Si", 0.0478, 0.134, 0.6476], ["Ti", 0.1459, 0.4052, 0.6225], ["O", 0.615, 0.7979, 0.7486], ["O", 0.4966, 0.7399, 0.5029], ["O", 0.5143, 0.7403, 0.9615], ["O", 0.9612, 0.9078, 0.8102], ["O", 0.3611, 0.9329, 0.8944], ["O", 0.5786, 0.562, 0.5449], ["O", 0.4592, 0.3841, 0.4598], ["O", 0.6974, 0.7782, 0.4685], ["O", 0.107, 0.6664, 0.9835], ["O", 0.8689, 0.8769, 0.4285], ["O", 0.3152, 0.1551, 0.9212], ["Si", 0.606, 0.1447, 0.7253], ["Si", 0.6622, 0.71, 0.8513], ["O", 0.2474, 0.2823, 0.7923], ["Ti", 0.1308, 0.1185, 0.4868], ["O", 0.7065, 0.8404, 0.6716], ["O", 0.7871, 0.5171, 0.6019], ["O", 0.828, 0.2405, 0.4693], ["O", 0.05, 0.5357, 0.9192], ["O", 0.8247, 0.3981, 0.8207], ["O", 0.3215, 0.3242, 0.9816], ["Si", 0.5807, 0.8548, 0.4867], ["Si", 0.7123, 0.874, 0.7202], ["O", 0.9392, 0.1962, 0.6813], ["O", 0.5239, 0.9641, 0.8031], ["Si", 0.8597, 0.3902, 0.5937], ["Si", 0.5383, 0.2747, 0.893], ["O", 0.8207, 0.4072, 0.68], ["O", 0.1623, 0.4787, 0.5731], ["O", 0.9863, 0.0663, 0.752], ["O", 0.3935, 0.8996, 0.5453], ["O", 0.1081, 0.2692, 0.7302], ["O", 0.1312, 0.6284, 0.4416], ["O", 0.4051, 0.3483, 0.8909], ["O", 0.2066, 0.0408, 0.5281], ["Si", 0.2595, 0.9002, 0.746], ["Si", 0.8436, 0.1095, 0.5912], ["O", 0.9772, 0.4808, 0.4753], ["O", 0.8855, 0.3841, 0.545], ["Si", 0.8033, 0.2694, 0.6665], ["N", 0.1699, 0.5349, 0.662], ["N", 0.8295, 0.6264, 0.5285], ["O", 0.027, 0.2988, 0.9452], ["O", 0.4756, 0.1749, 0.7031], ["O", 0.8259, 0.1197, 0.542], ["O", 0.6499, 0.3356, 0.8702], ["O", 0.5433, 0.7278, 0.8207], ["O", 0.7199, 0.8786, 0.961], ["Si", 0.1873, 0.9243, 0.6608], ["Si", 0.2608, 0.8682, 0.9261], ["O", 0.907, 0.9108, 0.8871], ["N", 0.7586, 0.0381, 0.8299], ["O", 0.1038, 0.8012, 0.661], ["O", 0.5623, 0.5693, 0.627], ["O", 0.223, 0.7278, 0.9142], ["O", 0.0333, 0.2233, 0.5157], ["Si", 0.5473, 0.5273, 0.6742], ["O", 0.527, 0.1022, 0.5677], ["O", 0.2677, 0.0471, 0.7619], ["N", 0.8039, 0.2526, 0.6146], ["O", 0.9746, 0.6637, 0.5997], ["N", 0.32, 0.884, 0.9757], ["O", 0.5995, 0.1727, 0.7756], ["N", 0.2329, 0.9721, 0.6147], ["O", 0.2768, 0.79, 0.4766], ["O", 0.3988, 0.2732, 0.536], ["O", 0.5817, 0.5896, 0.448], ["O", 0.1474, 0.1157, 0.9847], ["Si", 0.5349, 0.4935, 0.5851], ["Si", 0.5126, 0.8247, 0.7845], ["Si", 0.8069, 0.537, 0.7031], ["O", 0.4909, 0.9292, 0.457], ["O", 0.1156, 0.8653, 0.7528], ["Si", 0.2847, 0.4925, 0.6938], ["O", 0.8564, 0.4182, 0.8985], ["O", 0.2654, 0.258, 0.4699], ["O", 0.7386, 0.4632, 0.4844], ["Si", 0.8441, 0.9166, 0.8417], ["Ti", 0.6626, 0.6048, 0.4986], ["N", 0.5249, 0.2614, 0.9452], ["Si", 0.4827, 0.2386, 0.576], ["Ti", 0.1618, 0.0742, 0.5812], ["O", 0.723, 0.6296, 0.9568], ["O", 0.6521, 0.0075, 0.7244], ["O", 0.3681, 0.8246, 0.7691], ["O", 0.6973, 0.5676, 0.8568], ["Ti", 0.0375, 0.6559, 0.6509], ["O", 0.9856, 0.4054, 0.6208], ["O", 0.1559, 0.1126, 0.4287], ["O", 0.6336, 0.7656, 0.8959], ["O", 0.8823, 0.2805, 0.7549], ["O", 0.6504, 0.1092, 0.9872], ["Si", 0.4395, 0.2778, 0.6683], ["Si", 0.2727, 0.142, 0.7974], ["O", 0.8886, 0.4543, 0.9774], ["O", 0.3861, 0.4862, 0.5854], ["Si", 0.3709, 0.2877, 0.9371], ["Si", 0.6988, 0.8731, 0.6225], ["Si", 0.3587, 0.7793, 0.5181], ["O", 0.1516, 0.227, 0.6288], ["O", 0.0453, 0.4241, 0.7875], ["Si", 0.9874, 0.9433, 0.9271], ["N", 0.6345, 0.1167, 0.4418], ["O", 0.8445, 0.5175, 0.7511], ["Si", 0.8669, 0.4864, 0.5085], ["Si", 0.9045, 0.1556, 0.5009], ["O", 0.2951, 0.6801, 0.5482], ["O", 0.6236, 0.9265, 0.5275], ["O", 0.5597, 0.891, 0.606], ["O", 0.3137, 0.3511, 0.6787], ["Si", 0.284, 0.5347, 0.5529], ["Si", 0.1597, 0.6161, 0.9396], ["O", 0.8554, 0.8709, 0.7365], ["O", 0.2656, 0.5241, 0.9525], ["O", 0.5784, 0.3507, 0.582], ["N", 0.9779, 0.0382, 0.4758], ["O", 0.2891, 0.9019, 0.6974], ["Si", 0.1598, 0.3699, 0.7627], ["O", 0.9486, 0.0782, 0.9421], ["O", 0.7072, 0.2103, 0.6971], ["O", 0.2396, 0.475, 0.7418], ["N", 0.9908, 0.0783, 0.6036], ["O", 0.7749, 0.7866, 0.8329], ["O", 0.4191, 0.2284, 0.6219], ["O", 0.2907, 0.0963, 0.8421], ["Si", 0.361, 0.3473, 0.4941], ["O", 0.5467, 0.3788, 0.6727], ["Si", 0.977, 0.9205, 0.7615], ["Si", 0.7575, 0.4353, 0.8629], ["Si", 0.8366, 0.6474, 0.5801], ["O", 0.7591, 0.7623, 0.5972], ["O", 0.1022, 0.0372, 0.6803], ["Si", 0.9571, 0.4273, 0.9347], ["Si", 0.6538, 0.7556, 0.9451], ["Si", 0.9803, 0.1967, 0.7322], ["O", 0.4146, 0.5662, 0.6936], ["O", 0.9031, 0.6313, 0.6836], ["O", 0.2986, 0.4738, 0.508], ["O", 0.9633, 0.8454, 0.9641], ["O", 0.5086, 0.1364, 0.8701], ["O", 0.7619, 0.0052, 0.6137], ["Si", 0.5211, 0.956, 0.5628], ["O", 0.1343, 0.9426, 0.9185], ["Si", 0.3732, 0.0757, 0.8842]]}, "structure_after_r2scan": {"lattice_angstrom": [[10.99, 0.0, 0.0], [0.0, 10.99, 0.0], [0.0, 0.0, 32.449]], "sites_fractional": [["Si", 0.9715, 0.9797, 0.4233], ["Si", 0.2412, 0.2251, 0.4164], ["Si", 0.0259, 0.5246, 0.4283], ["Si", 0.2335, 0.7276, 0.4294], ["Si", 0.5378, 0.0222, 0.4193], ["Si", 0.7459, 0.2075, 0.4269], ["Si", 0.5079, 0.4786, 0.4229], ["Si", 0.7631, 0.778, 0.4188], ["Ge", 0.1216, 0.3768, 0.3838], ["Si", 0.3905, 0.1254, 0.3798], ["Ge", 0.1271, 0.8712, 0.3862], ["Si", 0.376, 0.6173, 0.3862], ["Ge", 0.6423, 0.3606, 0.384], ["Si", 0.8808, 0.1219, 0.3793], ["Ge", 0.6223, 0.8739, 0.3751], ["Si", 0.8773, 0.6229, 0.3857], ["Si", 0.0001, 0.2509, 0.3387], ["Ge", 0.2519, 0.9994, 0.3402], ["Si", 0.0002, 0.7485, 0.3408], ["Ge", 0.2507, 0.5017, 0.3395], ["Si", 0.5073, 0.2529, 0.3383], ["Ge", 0.7543, 0.0029, 0.3359], ["Si", 0.493, 0.7417, 0.339], ["Ge", 0.754, 0.5004, 0.3402], ["Si", 0.1236, 0.1264, 0.2964], ["Si", 0.3764, 0.3736, 0.2964], ["Si", 0.1236, 0.6264, 0.2964], ["Si", 0.3764, 0.8736, 0.2964], ["Si", 0.6236, 0.1264, 0.2964], ["Si", 0.8764, 0.3736, 0.2964], ["Si", 0.6236, 0.6264, 0.2964], ["Si", 0.8764, 0.8736, 0.2964], ["Si", 0.9986, 0.0014, 0.2549], ["Si", 0.2514, 0.2486, 0.2549], ["Si", 0.9986, 0.5014, 0.2549], ["Si", 0.2514, 0.7486, 0.2549], ["Si", 0.4986, 0.0014, 0.2549], ["Si", 0.7514, 0.2486, 0.2549], ["Si", 0.4986, 0.5014, 0.2549], ["Si", 0.7514, 0.7486, 0.2549], ["Ge", 0.1236, 0.3736, 0.2126], ["Si", 0.3764, 0.1264, 0.2126], ["Ge", 0.1236, 0.8736, 0.2126], ["Si", 0.3764, 0.6264, 0.2126], ["Ge", 0.6236, 0.3736, 0.2126], ["Si", 0.8764, 0.1264, 0.2126], ["Ge", 0.6236, 0.8736, 0.2126], ["Si", 0.8764, 0.6264, 0.2126], ["Si", 0.9986, 0.2486, 0.1693], ["Ge", 0.2514, 0.0014, 0.1693], ["Si", 0.9986, 0.7486, 0.1693], ["Ge", 0.2514, 0.5014, 0.1693], ["Si", 0.4986, 0.2486, 0.1693], ["Ge", 0.7514, 0.0014, 0.1693], ["Si", 0.4986, 0.7486, 0.1693], ["Ge", 0.7514, 0.5014, 0.1693], ["Si", 0.1236, 0.1264, 0.127], ["Si", 0.3764, 0.3736, 0.127], ["Si", 0.1236, 0.6264, 0.127], ["Si", 0.3764, 0.8736, 0.127], ["Si", 0.6236, 0.1264, 0.127], ["Si", 0.8764, 0.3736, 0.127], ["Si", 0.6236, 0.6264, 0.127], ["Si", 0.8764, 0.8736, 0.127], ["Si", 0.9936, 0.0071, 0.0863], ["Si", 0.2475, 0.2554, 0.0837], ["Si", 0.9971, 0.5044, 0.0857], ["Si", 0.2513, 0.7435, 0.0865], ["Si", 0.4905, 0.0087, 0.0874], ["Si", 0.7566, 0.2499, 0.081], ["Si", 0.5008, 0.5011, 0.0832], ["Si", 0.7367, 0.758, 0.0865], ["Ge", 0.0824, 0.3469, 0.0422], ["Si", 0.3857, 0.137, 0.0411], ["Ge", 0.1179, 0.8737, 0.0495], ["Si", 0.3632, 0.615, 0.0409], ["Ge", 0.6266, 0.3771, 0.0372], ["Si", 0.8853, 0.1229, 0.036], ["Ge", 0.5826, 0.8633, 0.0452], ["Si", 0.8744, 0.6461, 0.0474], ["Si", 0.0013, 0.1575, 0.9735], ["Ge", 0.2418, 0.0036, 0.0091], ["Si", 0.0037, 0.7555, 0.0029], ["Ge", 0.2447, 0.4516, 0.0053], ["Si", 0.5497, 0.2109, 0.9958], ["Ge", 0.7269, 0.9726, 0.0042], ["Si", 0.4234, 0.779, 0.9976], ["Ge", 0.7582, 0.5302, 0.0013], ["Si", 0.8928, 0.389, 0.7794], ["Si", 0.6395, 0.0431, 0.8002], ["O", 0.6635, 0.5578, 0.6998], ["Si", 0.0476, 0.1201, 0.6456], ["Ti", 0.1496, 0.3941, 0.6217], ["O", 0.6151, 0.7811, 0.745], ["O", 0.4917, 0.7333, 0.5008], ["O", 0.5033, 0.7371, 0.9581], ["O", 0.9615, 0.8811, 0.8072], ["O", 0.3484, 0.9162, 0.8944], ["O", 0.5855, 0.5575, 0.544], ["O", 0.4569, 0.3769, 0.4572], ["O", 0.696, 0.7714, 0.4672], ["O", 0.0943, 0.6522, 0.9838], ["O", 0.8691, 0.8733, 0.429], ["O", 0.3038, 0.1388, 0.9235], ["Si", 0.6062, 0.1282, 0.7198], ["Si", 0.6581, 0.6921, 0.8497], ["O", 0.2421, 0.262, 0.791], ["Ti", 0.1324, 0.1099, 0.485], ["O", 0.7073, 0.8265, 0.6682], ["O", 0.7893, 0.5075, 0.5999], ["O", 0.832, 0.2359, 0.4685], ["O", 0.0413, 0.5186, 0.9193], ["O", 0.8192, 0.3754, 0.8208], ["O", 0.303, 0.311, 0.9813], ["Si", 0.5777, 0.8467, 0.485], ["Si", 0.7132, 0.8567, 0.7168], ["O", 0.9385, 0.1815, 0.6793], ["O", 0.526, 0.9501, 0.7968], ["Si", 0.8644, 0.3817, 0.5917], ["Si", 0.5263, 0.2587, 0.8943], ["O", 0.8204, 0.3917, 0.6795], ["O", 0.1649, 0.4715, 0.5726], ["O", 0.9834, 0.049, 0.7505], ["O", 0.3917, 0.8922, 0.5444], ["O", 0.1047, 0.253, 0.7285], ["O", 0.1307, 0.6241, 0.4405], ["O", 0.3919, 0.3308, 0.8912], ["O", 0.2101, 0.0312, 0.5266], ["Si", 0.2598, 0.8857, 0.7437], ["Si", 0.8437, 0.0994, 0.5887], ["O", 0.9832, 0.4708, 0.4733], ["O", 0.8914, 0.3763, 0.5431], ["Si", 0.8049, 0.257, 0.6634], ["N", 0.1709, 0.523, 0.6623], ["N", 0.8367, 0.6171, 0.5267], ["O", 0.0084, 0.2827, 0.9448], ["O", 0.4754, 0.1574, 0.698], ["O", 0.8245, 0.1083, 0.5397], ["O", 0.6373, 0.3182, 0.8696], ["O", 0.541, 0.7147, 0.8182], ["O", 0.7074, 0.8769, 0.9573], ["Si", 0.1858, 0.9115, 0.6588], ["Si", 0.2483, 0.8534, 0.9267], ["O", 0.9017, 0.8963, 0.8844], ["N", 0.7635, 0.0168, 0.8231], ["O", 0.1052, 0.7873, 0.6596], ["O", 0.5639, 0.5571, 0.6263], ["O", 0.2088, 0.7139, 0.9142], ["O", 0.0352, 0.208, 0.5169], ["Si", 0.5474, 0.5129, 0.6731], ["O", 0.527, 0.0941, 0.566], ["O", 0.2686, 0.0282, 0.763], ["N", 0.8066, 0.2434, 0.6116], ["O", 0.976, 0.6529, 0.5992], ["N", 0.3084, 0.8722, 0.9756], ["O", 0.6047, 0.1588, 0.7698], ["N", 0.2289, 0.9629, 0.6126], ["O", 0.2728, 0.7866, 0.475], ["O", 0.3986, 0.2665, 0.5333], ["O", 0.5823, 0.5805, 0.4482], ["O", 0.1347, 0.1023, 0.9831], ["Si", 0.5378, 0.4862, 0.5831], ["Si", 0.5125, 0.8077, 0.781], ["Si", 0.807, 0.5208, 0.7031], ["O", 0.4905, 0.9262, 0.4561], ["O", 0.116, 0.8494, 0.7495], ["Si", 0.2848, 0.4779, 0.6937], ["O", 0.843, 0.4067, 0.8987], ["O", 0.2608, 0.2551, 0.4687], ["O", 0.7446, 0.4561, 0.4823], ["Si", 0.844, 0.8944, 0.8386], ["Ti", 0.6678, 0.5966, 0.4967], ["N", 0.5135, 0.2543, 0.9465], ["Si", 0.4824, 0.2312, 0.573], ["Ti", 0.1592, 0.0636, 0.5785], ["O", 0.7133, 0.6259, 0.9587], ["O", 0.6538, 0.9909, 0.7219], ["O", 0.3685, 0.8065, 0.7654], ["O", 0.6874, 0.5478, 0.8528], ["Ti", 0.0384, 0.6402, 0.6507], ["O", 0.9867, 0.3964, 0.62], ["O", 0.1544, 0.1086, 0.4273], ["O", 0.6326, 0.7476, 0.8941], ["O", 0.8784, 0.2613, 0.7536], ["O", 0.6508, 0.1084, 0.9873], ["Si", 0.4378, 0.2655, 0.6652], ["Si", 0.2659, 0.1228, 0.7988], ["O", 0.8773, 0.4466, 0.9773], ["O", 0.3892, 0.4817, 0.5831], ["Si", 0.3589, 0.2736, 0.9382], ["Si", 0.6995, 0.8626, 0.6193], ["Si", 0.3551, 0.7738, 0.5163], ["O", 0.1503, 0.2141, 0.6281], ["O", 0.0407, 0.4041, 0.7867], ["Si", 0.9763, 0.928, 0.9262], ["N", 0.6398, 0.1107, 0.4407], ["O", 0.8408, 0.4979, 0.7512], ["Si", 0.8733, 0.4784, 0.5064], ["Si", 0.9056, 0.147, 0.4993], ["O", 0.2917, 0.6746, 0.5466], ["O", 0.6222, 0.9158, 0.5263], ["O", 0.5596, 0.882, 0.6042], ["O", 0.3132, 0.3376, 0.6772], ["Si", 0.2843, 0.5291, 0.5515], ["Si", 0.1488, 0.6014, 0.9403], ["O", 0.8558, 0.8545, 0.733], ["O", 0.2578, 0.5139, 0.9533], ["O", 0.5788, 0.3423, 0.5795], ["N", 0.9799, 0.033, 0.4736], ["O", 0.2892, 0.8939, 0.6952], ["Si", 0.1564, 0.3518, 0.7618], ["O", 0.9349, 0.0614, 0.9412], ["O", 0.7073, 0.1898, 0.6911], ["O", 0.2393, 0.4557, 0.7416], ["N", 0.9896, 0.0669, 0.6016], ["O", 0.7723, 0.7656, 0.8305], ["O", 0.415, 0.2222, 0.6183], ["O", 0.2813, 0.0823, 0.8438], ["Si", 0.3596, 0.3422, 0.4919], ["O", 0.5463, 0.3643, 0.6707], ["Si", 0.9768, 0.9021, 0.759], ["Si", 0.7467, 0.4163, 0.8622], ["Si", 0.8407, 0.6377, 0.5781], ["O", 0.7605, 0.753, 0.5939], ["O", 0.0985, 0.0223, 0.6785], ["Si", 0.9445, 0.4141, 0.9353], ["Si", 0.645, 0.7495, 0.9441], ["Si", 0.9775, 0.1795, 0.7306], ["O", 0.4156, 0.5501, 0.6934], ["O", 0.9034, 0.6151, 0.6841], ["O", 0.2998, 0.4691, 0.5065], ["O", 0.9519, 0.8278, 0.9623], ["O", 0.4963, 0.1195, 0.8739], ["O", 0.7614, 0.9959, 0.6116], ["Si", 0.5199, 0.9474, 0.561], ["O", 0.123, 0.9291, 0.9179], ["Si", 0.363, 0.0601, 0.8867]]}, "definitions": "The barrier for holes is the channel's valence edge less the insulator's, and that for electrons is the insulator's conduction edge less the channel's. By our own rule, the glass's valence edge passes over one filled level for every 20 anions, which in oxides usually puts it 0.2 to 0.7 eV under the highest, and with nitrogen can put it further. Its conduction edge passes over up to as many empty levels that are spread over fewer than ten atoms.", "notes_on_the_results": {"why_null": "Most of this design's stacks have no gap, so charge can cross their interfaces and pin the line-up. The mean barriers are left null, as are those of each stack with no gap."}, "run_times": ["r²SCAN and HSE06 on the channel's crystal in our DFT code (8 atoms): 120 s on 16 vCPUs (Intel Xeon).", "melt, quench and vibrations of the glass with PET-MAD, 6 runs (116 atoms): 2,760 to 3,113 s each on 4 vCPUs (AMD EPYC).", "r²SCAN relaxation of the glass in our DFT code, 6 runs (116 atoms): 142 to 260 s each on 16 vCPUs (AMD EPYC).", "levels of the glass in our DFT code, once with HSE06 and twice with dielectric-dependent PBE0, 6 runs (116 atoms): 180 to 379 s each on 16 vCPUs (AMD EPYC, Intel Xeon).", "melt and quench of the insulator on the channel with PET-MAD, 10 runs (237 atoms): 1,111 to 1,862 s each on 16 vCPUs (AMD EPYC).", "r²SCAN relaxation of the stack in our DFT code, 10 runs (237 atoms): 158 to 699 s each on 16 vCPUs (AMD EPYC, Intel Xeon)."]}